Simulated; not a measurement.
{"formula": "CoCl2·H2O", "space_group": "Pna2_1", "property": "relaxed structure and formation energy", "method": {"name": "r²SCAN+U+rVV10 (U = 2.3 eV on Co)", "program": "dft", "known_error": "On molecular and organic crystals with hydrogen in our tests, none with a Hubbard U, it put 14 formation energies 0.1 eV per atom below their measured enthalpies, and made volumes 5% too small, on average. Its competing phases and elements may have used any of our builds. Put on one zero, their energies agreed within 0.13 meV per atom in nine of ten, but about one magnetic run in fifty ended in another state."}, "notes": ["The hull is built from a list of measured and predicted phases of these elements, in the same method. Most of those were relaxed by a learned potential and then loosely by DFT, which in a few left the potential's cell as it was.", "The energies of the metals with a U, and of O₂, F₂ and Cl₂, each have a shift that is fitted to measured formation enthalpies.", "The formation energy leaves out zero-point energy, which matters with so much hydrogen.", "A label such as H1 counts that element's sites, in the structure's order.", "The formation energy is relative to Co's fitted energy, O₂'s fitted energy, H₂ molecules and Cl₂'s fitted energy.", "In our tests on five chlorides and bromides, the gap in r²SCAN with a U was up to 1.5 eV too narrow.", "r²SCAN+U+rVV10 can choose the wrong magnetic order, or give one to a crystal that really has none.", "With a U, an order of the d orbitals can distort a crystal far more than it really does."], "caution": "Some of these results are doubtful; see the notes after them.", "structure": {"cell": {"a": 8.766, "b": 11.14, "c": 3.503}, "sites": [["Co", "4a", 0.179, 0.0206, 0], ["O", "4a", 0.1646, 0.6513, 0.4928], ["H", "4a", 0.0549, 0.6402, 0.5158], ["H", "4a", 0.1899, 0.7362, 0.5119], ["Cl", "4a", 0.0316, 0.1281, 0.4977], ["Cl", "4a", 0.1892, 0.4101, 0.0025]], "relaxed_in": "r²SCAN+U+rVV10 (U = 2.3 eV on Co)", "before_relaxation": {"source": "a measured one from the Crystallography Open Database", "space_group": "Pnma", "cell": {"a": 8.821, "b": 3.543, "c": 11.294}, "sites": [["Co", "4c", 0.179, 0.25, 0.0182], ["O", "4c", 0.334, 0.25, 0.148], ["H", "4c", 0.311, 0.25, 0.2313], ["H", "4c", 0.4426, 0.25, 0.1451], ["Cl", "4c", 0.193, 0.25, 0.408], ["Cl", "4c", 0.467, 0.25, 0.626]]}}, "values": {"formation_energy_eV_per_atom": -1.091, "energy_above_hull_meV_per_atom": 0, "band_gap_eV": 3.21, "gap_is_direct": false, "least_direct_gap_eV": 3.23, "density_g_per_cm3": 2.87, "volume_Å3_per_atom": 14.25, "magnetic_order": "antiferromagnetic", "kind_of_order_is_decided_in_this_method": true, "net_moment_μB_per_formula_unit": 0.0, "dimensions_of_bonding": 1, "is_polar": true, "nearest_neighbours_Å": {"O–H": 0.97, "Co–O": 2.0, "H–Cl": 2.21, "Co–Cl": 2.43}, "neighbours": {"Co": "1 O at 2.00 Å and 5 Cl at 2.43 to 2.49 Å [CoOCl₅ octahedron, angles 86 to 93°]", "O": "2 H at 0.97 Å (110° apart) and 1 Co at 2.00 Å", "H1": "1 O at 0.97 Å, facing 1 Cl at 2.21 Å (O–H···Cl 171°)", "H2": "1 O at 0.97 Å, facing 1 Cl at 2.21 Å (O–H···Cl 164°)", "Cl1": "3 Co (2 at 2.48 and 1 at 2.49 Å)", "Cl2": "2 H at 2.21 Å (bonded to other atoms) and 2 Co at 2.43 and 2.44 Å (Co–Cl–Co 92°)"}, "shortest_distances_of_other_pairs_Å": {"Co–Co": 3.5}, "lowest_mixture_of_other_formulas": [{"formula": "CoCl2·2H2O", "space_group": "C2/m", "share_of_atoms": 0.75, "formation_energy_eV_per_atom": -1.095, "structure_is_from": "the Materials Project"}, {"formula": "CoCl2", "space_group": "R-3m", "share_of_atoms": 0.25, "formation_energy_eV_per_atom": -1.06, "structure_is_from": "the Materials Project"}], "energy_above_that_mixture_meV_per_atom": -5}, "measured": ["Measured at 298 K, in space group Pnma: a = 8.821 Å, b = 3.543 Å and c = 11.294 Å (Pagola et al., Inorganic Chemistry, 2013; COD 4336800). The relaxed volume is 3.1% smaller. The relaxed crystal is less symmetric than the measured one: its cell's shape differs by strains of up to 0.4%, and its atoms are displaced by up to 0.07 Å.", "Measured on CoCl2(H2O)1 (phase not stated): formation enthalpy -147 kcal/mol (298.15 K).", "Measured on CoH2Cl2O (Pnma): volume 14.71 Å³/atom (298 K, diffraction).", "Measured on CoH2Cl2O (Pnma): volume 14.73 Å³/atom (298 K, diffraction)."], "notes_on_the_results": {"notes": ["A learned potential took the relaxation's first steps, and DFT finished it. Its relaxation looked for no distortion of lower symmetry, except any that an order of spins or orbitals brings. A separate calculation of its harmonic phonons, in the same method, gave an imaginary mode. That may mean that the crystal would distort at 0 K, but in a metal or a magnet it can also be only an error of that calculation. These values are for the structure as given.", "The crystal's relaxation began in space group Pnma with 24 atoms in the primitive cell, and didn't keep that symmetry.", "Through its 1 O and 5 Cl, Co shares edges with 4 Co.", "The strongest bonds, judged by their lengths, form chains, and the shortest contact between those is H–Cl at 2.21 Å. Between atoms other than H it is O–Cl at 3.16 Å.", "Another structure of this formula, a measured one (COD 4336800) in space group Pnma, is level with the crystal, and has nearly the same volume.", "Occupations of the d shells' natural orbitals, out of 1 for each spin, with U = 2.3 eV on Co: Co, majority 1.00 × 5 and minority 0.99 × 2, 0.13, 0.12, 0.04.", "The electrons with a U may settle in several states, and this is the lowest that a search found in this cell. The orbitals with a U have less symmetry than the starting structure, and the atoms were free to follow.", "The band gap is indirect, from the zone-boundary point k = (0.5, 0, 0) to a point near k = (0.5, 0.14, 0.26). The least direct gap lies at the zone-boundary point k = (0.5, 0, 0). Here k is in the reciprocal axes of the conventional cell."]}, "run_times": {"relaxation_and_ground_state": ["r²SCAN+U+rVV10 single point, 19 runs (spin-polarised): from 9 s (24 atoms, 20 k-points, light settings) to 70 s (96 atoms, 12 k-points, light settings) on 16 vCPUs (AMD EPYC), summing to 6.5 min.", "r²SCAN+U+rVV10 single point, 9 runs (24 atoms): from 14 s (20 k-points, light settings) to 66 s (32 k-points, spin-polarised) on 4 vCPUs (AMD EPYC), summing to 5.6 min.", "r²SCAN+U+rVV10 search for the lowest filling of the orbitals, 4 runs (24 atoms, spin-polarised, light settings): from 63 s (8 k-points) to 16 min (10 k-points) on 4 vCPUs (AMD EPYC), summing to 45 min.", "r²SCAN+U+rVV10 relaxation, 7 runs (24 atoms, spin-polarised): from 16 s (32 k-points, 2 steps) to 2.4 min (144 k-points, 3 steps) on 16 vCPUs (AMD EPYC), summing to 7.1 min.", "r²SCAN+U+rVV10 single point with band energies, 2 runs (24 atoms, 144 k-points, spin-polarised): 40 s (bands at 31 k-points) and 66 s (bands at 89 k-points) on 16 vCPUs (AMD EPYC).", "Together these used 7.5 vCPU-hours."]}}